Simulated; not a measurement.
{"formula": "C18H14O4", "space_group": "P-1", "property": "band gap", "method": {"name": "HSE06, without phonons or spin–orbit coupling, but for the values that name the coupling", "program": "dft", "known_error": ""}, "notes": ["HSE06's band edges were sought on its k-mesh, at points where the ground state's bands lie at or near their edges, and where its own levels pointed to a narrower gap. So a place that symmetry doesn't fix is usually taken from those bands, and is only rough.", "Coordinates of k are in the reciprocal axes of the conventional cell."], "values": {"band_gap_eV": 2.76, "gap_type": "indirect", "valence_top_at": "zone-boundary point k = (0, 0, 0.5)", "conduction_bottom_at": "near k = (−0.43, 0.3, 0.07)", "least_direct_gap_eV": 2.82, "least_direct_gap_at": "zone-boundary point k = (0.5, 0, 0)", "band_gap_with_spin_orbit_eV": 2.76}, "structure": {"cell": {"a": 5.651, "b": 6.655, "c": 17.713, "alpha": 91.24, "beta": 83.8, "gamma": 78.8}, "sites": [["C", "2i", 0.0133, 0.3091, 0.1851], ["C", "2i", 0.0408, 0.1196, 0.2272], ["C", "2i", 0.0635, 0.1038, 0.695], ["C", "2i", 0.1, 0.4007, 0.6186], ["C", "2i", 0.1051, 0.212, 0.4261], ["C", "2i", 0.1362, 0.7025, 0.5489], ["C", "2i", 0.1295, 0.1524, 0.0528], ["C", "2i", 0.1426, 0.5118, 0.3549], ["C", "2i", 0.1712, 0.8152, 0.2756], ["C", "2i", 0.2037, 0.2831, 0.1148], ["C", "2i", 0.2167, 0.1946, 0.6405], ["C", "2i", 0.2181, 0.4952, 0.0856], ["C", "2i", 0.2374, 0.509, 0.5712], ["C", "2i", 0.2409, 0.962, 0.2241], ["C", "2i", 0.2435, 0.3179, 0.3778], ["C", "2i", 0.2938, 0.6158, 0.3], ["C", "2i", 0.4516, 0.1791, 0.1378], ["C", "2i", 0.4593, 0.9722, 0.1724], ["H", "2i", 0.0423, 0.7708, 0.9655], ["H", "2i", 0.0359, 0.4354, 0.2227], ["H", "2i", 0.0364, 0.5821, 0.0796], ["H", "2i", 0.1063, 0.002, 0.0725], ["H", "2i", 0.1702, 0.6452, 0.8305], ["H", "2i", 0.1883, 0.0617, 0.443], ["H", "2i", 0.2466, 0.7865, 0.5127], ["H", "2i", 0.2652, 0.1302, 0.0029], ["H", "2i", 0.3016, 0.5825, 0.1246], ["H", "2i", 0.3264, 0.4814, 0.0301], ["H", "2i", 0.4248, 0.4389, 0.5531], ["H", "2i", 0.4297, 0.2495, 0.3572], ["H", "2i", 0.4078, 0.8389, 0.9106], ["H", "2i", 0.5007, 0.2783, 0.1815], ["O", "2i", 0.144, 0.919, 0.724], ["O", "2i", 0.3668, 0.169, 0.8411], ["O", "2i", 0.4225, 0.1089, 0.6146], ["O", "2i", 0.502, 0.5351, 0.2759]], "relaxed_in": "r²SCAN+rVV10", "starting_structure": "a measured one from the Crystallography Open Database"}, "ground_state": {"method": "r²SCAN+rVV10", "program": "dft", "energy_above_hull_meV_per_atom": 213, "band_gap_eV": 1.77, "magnetic_order": "none"}, "notes_on_the_results": {"notes": ["Spin–orbit coupling doesn't change the gap in r²SCAN on this structure, and so is taken not to change HSE06's.", "The remaining notes are on the crystal's structure and ground state.", "Its volume ends 7% smaller than in the measured structure from which it began. The calculation leaves out thermal and zero-point expansion."]}, "run_times": {"this_property": ["HSE06 single point with band energies (72 atoms, 16 k-points, bands at 5 k-points): 48 s on 32 vCPUs (Intel Xeon).", "r²SCAN single point, 2 runs (72 atoms): 10 s (16 k-points) and 37 s (70 k-points) on 16 vCPUs (Intel Xeon).", "r²SCAN single point with band energies, 3 runs (72 atoms, 16 k-points): from 22 s (bands at 15 k-points) to 32 s (bands at 54 k-points) on 16 vCPUs (Intel Xeon), summing to 79 s.", "r²SCAN+SOC single point with band energies (72 atoms, 16 k-points, with a search for the band edges over many further k-points): 66 s on 16 vCPUs (Intel Xeon).", "Together these used 77 vCPU-minutes.", "Of these, the runs added for a study of the band edges with spin–orbit coupling (methods run: r²SCAN, r²SCAN+SOC) used 51 vCPU-minutes.", "A calculation may also rest on runs that weren't added for it."]}}